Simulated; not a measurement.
{"formula": "Y2Zn3", "space_group": "Immm", "property": "optical response and colour of a metal", "method": {"name": "r²SCAN", "program": "dft", "known_error": "In our tests on 21 metals, its reflectance near 633 nm missed the measured one by 4 percentage points in the median, but by 19 to 28 in copper, TiN and AuAl₂, and in an earlier test by 38 in VN."}, "notes": ["The spectrum is that of independent particles, without local fields or spin–orbit coupling. The free electrons' damping isn't calculated, but taken as 0.1 eV. The transitions between bands are smeared by 0.1 eV, and their lifetimes, which would smooth peaks and dips, are left out.", "A reflectance is a flat surface's at normal incidence, and the colour is that of its mirror reflection in daylight. They and ε are means over polarisations. The film is free-standing and has that mean ε, and the sunlight is AM1.5G. The sphere is far smaller than the wavelength, and a value for a range is a mean over photon energy.", "The lowest plasmon is taken as the first energy at which ε₁ rises through zero with an ε₂ under 2, or under 5 if that zero is sharp. The strongest peak of energy loss can lie far higher. Over 8 eV ε₁ often grazes zero, so the plasmon can be many eV wide, and another zero could have counted. Its energy hasn't been tested against measurement."], "structure": {"cell": {"a": 4.234, "b": 5.465, "c": 9.098}, "sites": [["Y", "4i", 0, 0, 0.298], ["Zn", "2b", 0, 0.5, 0.5], ["Zn", "4g", 0, 0.2628, 0]], "relaxed_in": "r²SCAN", "starting_structure": "a calculated one from the Alexandria database"}, "values": {"unscreened_plasma_energy_of_free_electrons_eV": 4.16, "least_unscreened_plasma_energy_over_polarisations_eV": 2.96, "polarisation_of_plasmon_and_onset": "along a", "lowest_plasmon_eV": 12.75, "interband_onset_eV": null, "reflectance_percent": {"450 nm": 44, "550 nm": 58, "633 nm": 66, "650 nm": 66}, "permittivity_at_633_nm": {"ε1": -12, "ε2": 13}, "interband_ε2": {"0.5 eV": 52, "0.75 eV": 47, "1 eV": 46, "1.25 eV": 30, "1.5 eV": 21, "2 eV": 12, "3 eV": 5.9, "5 eV": 7.6}, "plasmonic_quality_−ε1/ε2_at_633_nm": 0.87, "colour_CIELAB": {"L*": 81, "a*": 2, "b*": 14, "C*": 14}, "sunlight_absorbed_by_an_opaque_piece_percent": 37, "daylight_through_a_10_nm_film_percent": 40, "width_of_hyperbolic_range_eV": 0.0, "absorption_of_a_small_sphere_in_water_um2_per_um3": {"400 to 700 nm": 27, "700 to 1350 nm": 5.3}, "mean_interband_ε2_from_800_to_2500_nm": 38}, "ground_state": {"method": "r²SCAN", "program": "dft", "energy_above_hull_meV_per_atom": 75, "magnetic_order": "none"}, "notes_on_the_results": {"notes": ["The free electrons' plasma energy is 4.16 eV (5.2 along a, 4.0 along b and 3.0 along c). The plasmon is given for light polarised along a, where the crystal conducts best. That polarisation's ε₁ first rises through zero at 2.58 eV, but with an ε₂ of 4.8 that is too damped to count as a plasmon. With such a loss a zero counts only if its width is under a fifth of its energy, and this one's width is 0.83 eV. The lowest zero that is sharp, or has little loss, is the plasmon at 12.75 eV.", "Up to 8 eV, the mean ε₂ of the transitions between bands has local peaks of 10 at 4.4 eV and 5.8 at 6.9 eV. For light polarised along a, the ε₂ of the transitions between bands is already over 1 at 0.3 eV, the lowest energy that is looked at, so no onset is given. A clear window, in which it stays under 1 just above the plasmon, is looked for only where the plasmon lies under 5 eV.", "At 633 nm, by axis, ε is −7.6 + 10i along a, −20 + 19i along b and −7.3 + 11i along c. Depending on the polarisation, it reflects 62% along a, 76% along b and 61% along c, a contrast of 15 points.", "Between 0.5 and 5 eV, a small sphere of it in water absorbs with its most prominent peak at 3.20 eV, where its cross-section for each volume is 46 μm² per μm³ and ε is −3.1 + 4.2i for the polarisation that absorbs most. By 5 eV that cross-section has risen further, to 67. The sphere's plasmon needs ε₁ near −3.5 and a small ε₂.", "From 2.58 eV to 3.67 eV, ε₁ is negative for one polarisation and positive for another, and that is the widest of several such stretches. But to count as hyperbolic it has to be larger in size than ε₂ in both, and no such range is 0.05 eV wide. Within that stretch it comes nearest at 3.20 eV, where ε is 4.4 + 6.2i along a, −3.1 + 4.2i along b and 0.48 + 7.0i along c.", "The remaining notes are on the crystal's structure and ground state.", "Another structure of this formula, one from Alexandria in space group Cmcm, lies 49 meV per atom below the crystal."]}, "run_times": {"this_property": ["r²SCAN single point with independent-particle optics (5 atoms, 600 k-points, 72 bands, k·p interpolation between the k-points): 2.0 min on 4 vCPUs (Intel Xeon)."]}}